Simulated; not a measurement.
{"formula": "CrRh2Ir5", "space_group": "I4/mmm", "property": "Bader charges", "method": {"name": "r²SCAN, with Bader's analysis of the density", "program": "our DFT code", "known_error": "In our tests on over 100 crystals, our DFT code's and VASP's mean charges of an element differed by 0.01 e in the median, and by about 0.3 e at most, in perchlorates, where our DFT code's match a calculation with all the electrons."}, "notes": ["Sites are numbered by element in the order of the structure's list, and are given only where an element's atoms differ by 0.05 e or more.", "A Bader charge is not an oxidation state: in a salt it's usually smaller, and in an alloy it also counts how the atoms share the space.", "Our own script averages the atoms' charges, and gives any maximum of the density on a bond between two like atoms of a non-metal or metalloid to those atoms.", "Electrons between the atoms, as in an electride, count as an atom's unless the density has a maximum there.", "The values leave out spin–orbit coupling.", "The remaining notes are on the crystal's structure and ground state.", "r²SCAN puts the magnetic metals Cr, Fe and Co too low in energy beside many of their compounds, so one that has been made can seem unstable, most of all where that element is among its competing phases.", "r²SCAN can give a metal moments that are too large, or that the real one lacks, and can choose the wrong order."], "structure": {"cell": {"a": 3.809, "c": 15.294}, "sites": [["Cr", "2a", 0, 0, 0], ["Rh", "4e", 0, 0, 0.2513], ["Ir", "2b", 0, 0, 0.5], ["Ir", "8g", 0, 0.5, 0.1233]], "relaxed_in": "r²SCAN", "starting_structure": "a calculated one from the Alexandria database"}, "values": {"mean_charges_e": {"Cr": 1.15, "Rh": 0.08, "Ir": -0.26}, "charges_of_unlike_sites_e": {"Ir1": -0.31, "Ir2": -0.25}, "mean_basin_volumes_Å3": {"Cr": 8.7, "Rh": 13.2, "Ir": 15.2}}, "ground_state": {"method": "r²SCAN", "program": "our DFT code", "energy_above_hull_meV_per_atom": 11, "magnetic_order": "ferromagnetic"}, "run_times": {"this_property": ["Our DFT code, r²SCAN single point with Bader charges (8 atoms, 784 k-points, spin-polarised): 60 s on 4 vCPUs (AMD EPYC)."]}}